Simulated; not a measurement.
{"formula": "AgCo(SeO4)2", "space_group": "C2/m", "property": "dielectric response", "method": {"name": "r²SCAN+U (U = 2.3 eV on Co) finite displacements for the vibrations and the Born charges, by forces and Berry phases, and HSE06 perturbation theory for the electronic permittivity, at 0 K, in its magnetic order", "program": "dft", "known_error": "In our tests of this method on magnetic insulators in which HSE06 gave a value, most of them with a U, the electronic permittivity was typically 5% from the measured one (12 crystals, whose mean errors reached 10%), and the static one typically 7% (15, many measured at room temperature, whose mean errors reached 21%), but no tested crystal had a moment on a 4d or 5d metal."}, "notes": ["Perturbation theory here doesn't take r²SCAN with spin, so the electronic permittivity is HSE06's, on the same structure.", "The indices and the reflectance, at normal incidence, hold well below the gap and above the vibrations, and the polarisability is by Clausius and Mossotti's relation. A single permittivity is a mean over directions, and the single index and the reflectance follow from the mean electronic permittivity. The principal indices are listed lowest first, and the birefringence is their spread.", "Tensors have x along a and y in the plane of a and b, and a Born tensor is that of the atom at its site's listed position, with a row for each direction of the field. An element's sites are numbered in the structure's order.", "The listed frequencies are harmonic, at Γ and transverse, with each degenerate set given once. Stability away from Γ wasn't calculated.", "The remaining notes are on the crystal's structure and ground state.", "r²SCAN+U can choose the wrong magnetic order, or give one to a crystal that really has none."], "caution": "Some of these results are doubtful; see the notes after them.", "structure": {"cell": {"a": 8.235, "b": 5.525, "c": 7.002, "beta": 92.13}, "sites": [["Ag", "2a", 0, 0, 0], ["Co", "2c", 0, 0, 0.5], ["Se", "4i", 0.3514, 0, 0.2698], ["O", "4i", 0.2392, 0, 0.4572], ["O", "4i", 0.2542, 0, 0.0595], ["O", "8j", 0.0306, 0.2556, 0.7232]], "relaxed_in": "r²SCAN+U (U = 2.3 eV on Co)", "starting_structure": "a calculated one, made by putting other elements into a structure from the Materials Project or the Crystallography Open Database and relaxing it with the learned potential PET-OMat"}, "values": {"static_permittivity": 8.47, "electronic_permittivity": 4.41, "ionic_permittivity": 4.06, "refractive_index": 2.1, "principal_refractive_indices": [1.935, 2.092, 2.26], "birefringence": 0.325, "reflectance_below_the_gap": 0.126, "electronic_polarisability_Å3_per_formula_unit": 20.2, "static_permittivity_tensor": [[7.93, 0, 0.56], [0, 10.5, 0], [0.56, 0, 6.97]], "electronic_permittivity_tensor": [[4.57, 0, 0.32], [0, 3.74, 0], [0.32, 0, 4.91]], "born_charges_e": [{"site": "Ag", "mean": 2.25, "tensor": [[2.81, 0, -0.3], [0, 1.89, 0], [0.5, 0, 2.05]]}, {"site": "Co", "mean": 2.32, "tensor": [[2.61, 0, 0.98], [0, 2.59, 0], [-0.92, 0, 1.77]]}, {"site": "Se", "mean": 4.12, "tensor": [[4.34, 0, 1.28], [0, 4.39, 0], [-0.44, 0, 3.63]]}, {"site": "O1", "mean": -1.58, "tensor": [[-1.98, 0, 0.29], [0, -1.05, 0], [0.88, 0, -1.71]]}, {"site": "O2", "mean": -1.5, "tensor": [[-2.2, 0, -1.41], [0, -0.69, 0], [-0.85, 0, -1.6]]}, {"site": "O3", "mean": -1.66, "tensor": [[-1.44, -0.94, -0.25], [-0.86, -2.44, -0.14], [0.31, 0.25, -1.11]]}], "infrared_active_frequencies_cm-1": [83, 111, 125, 158, 167, 200, 213, 255, 337, 347, 363, 382, 416, 475, 774, 789, 818, 870], "permittivity_that_each_adds": [0.59, 0.16, 0.08, 0.2, 0.41, 0.61, 0.23, 0.1, 0.2, 0.14, 0.04, 0.01, 0.35, 0.13, 0.33, 0.27, 0.09, 0.13], "other_optical_frequencies_cm-1": [46, 114, 161, 162, 215, 288, 334, 343, 380, 399, 479, 724, 793, 832, 878], "highest_polar_longitudinal_frequency_cm-1": 918}, "ground_state": {"method": "r²SCAN+U", "program": "dft", "energy_above_hull_meV_per_atom": 4, "magnetic_order": "antiferromagnetic"}, "notes_on_the_results": {"notes": ["Of the 4.06 that the ions add to the mean permittivity, 0.61 comes from the vibration at 200 cm⁻¹ (kinetic energy 52% O and 45% Co), 0.59 from that at 83 cm⁻¹ (69% Ag and 17% O) and 0.41 from that at 167 cm⁻¹ (85% O). The polar vibrations' mean frequency, weighted by what each adds and taken over inverse squares, is 162 cm⁻¹.", "The lowest optical vibration's kinetic energy is 81% O and 19% Se, and the highest one's 80% O and 20% Se.", "Where the gap without exact exchange is narrow or closed, as it is here, HSE06's electronic permittivity can be far off.", "The structure's symmetry forbids piezoelectricity.", "A comparison in PBEsol, with a U of 5 eV on Ag and 3.32 eV on Co, on the crystal relaxed again, gave no result. The electrons, or their response, did not reach self-consistency. That relaxation, and any run in PBEsol with phonons or Berry phases, count in this record's times, but not in its values.", "The remaining notes are on the crystal's structure and ground state.", "The crystal has moments on Ag, which has no U, and in our tests on such compounds the gap in r²SCAN+U was typically a third of HSE06's."]}, "run_times": {"this_property": ["r²SCAN+U finite-difference Γ-point phonons with their ground state (24 atoms, 120 k-points, spin-polarised): 54 min on 16 vCPUs (Intel Xeon).", "r²SCAN+U single point with Berry-phase polarisation, 23 runs (24 atoms, 210 k-points, spin-polarised): 35 s to 6.1 min each on 16 vCPUs, summing to 72 min.", "HSE06 single point (24 atoms, 24 k-points, spin-polarised): 8.9 min on 16 vCPUs (Intel Xeon).", "HSE06 DFPT permittivity and Born charges with their ground state (24 atoms, 24 k-points, further k-points of its own for the field's response, spin-polarised): 10 min on 32 vCPUs (Intel Xeon).", "PBEsol+U single point, 4 runs (24 atoms, spin-polarised): from 10 s (18 k-points, light settings) to 18 s (32 k-points) on 4 vCPUs (AMD EPYC), summing to 55 s.", "PBEsol+U single point, 2 runs (24 atoms, spin-polarised): 19 s (128 k-points) and 34 s (280 k-points) on 16 vCPUs (AMD EPYC).", "PBEsol+U search for the lowest filling of the orbitals, 2 runs (24 atoms, 12 k-points, spin-polarised, light settings): 9 to 67 s each on 4 vCPUs (AMD EPYC).", "PBEsol+U relaxation, 2 runs (24 atoms, spin-polarised): 47 s (72 k-points, 13 steps) and 74 s (280 k-points, 11 steps) on 16 vCPUs (AMD EPYC).", "PBEsol+U single point with band energies, 3 runs (24 atoms, 280 k-points, spin-polarised): from 29 s (bands at 20 k-points) to 39 s (bands at 134 k-points) on 16 vCPUs (AMD EPYC), summing to 1.8 min.", "PBEsol+U DFPT Γ-point phonons, permittivity and Born charges with their ground state, with its SCF unconverged, 2 runs (24 atoms, 120 k-points, spin-polarised): 2.1 to 4.3 h each on 16 vCPUs (Intel Xeon).", "Together these used 144 vCPU-hours."]}}